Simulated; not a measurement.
{"subject": "A step of wet etching: the Zr–N bond of Zr(OH)₃–NHZr(OH)₃, attacked in water by H₃O⁺ (hydrolysis), with 3 further water molecules", "context": "The cluster is a free molecule that stands for one site of the oxidised surface of a nitride of Zr, with no lattice to hold it. A metal starts with at most four neighbours here, fewer than it has in many solids, and so may react far more easily than its film. Its levels include its uptake of water, which is taken to be fast, so they aren't like for like with a nonmetal's. It can take up only the case's own few waters, which it shares with any second metal, so it may still have too few. The etchant is met in acid baths. Clusters and etchants are crossed systematically, so this needn't be a workable etch, and one step's rate isn't a film's etch rate.", "cluster_smiles": "[OH][Zr]([OH])([OH])[NH:2][Zr:1]([OH])([OH])[OH]", "etchant_smiles": "[OH3+:3]", "numbered_atoms": "1 is the centre, 2 leaves it, and 3 or an atom like it attacks. Protons on N, O, S and halogens are free to move, so the names are of the starting forms.", "total_charge": 1, "method": {"search": "A learned potential (OrbMol-v2), with a correction for the solvent that we fitted to DFT, searched at random for the complexes, intermediates and saddles, with protons passing directly or by way of the other molecules. It kept only paths on which the named etchant breaks the named bond, though a water may bind the centre too, and which leave the cluster's other bonds whole. So an attack by another of the molecules, on another bond or on a capping group may be faster. It also left out structures with a further bridge to a metal, which can be much lower. Most of that search ran on a quicker network that we taught to copy the potential, which then refined the lowest. A second search tried more of the waters on each metal, and other ways of sharing them and their protons, at the minima and saddles of the likelier paths, and a third did so again at those that then seemed to decide the barrier. DFT converged those that seemed clearly lower, and ωB97M-V chose among them. B3LYP-D4 binds each of a metal's ligands about 10 kJ/mol more weakly than ωB97M-V. That, and its liking for H₃O⁺, were then allowed for in choosing those forms, the paths and the side wells. All structures are closed shells, so no path by way of radicals, or of the solid's own electrons and holes, was searched.", "structures_and_vibrations": "B3LYP-D4 in PySCF, in a C-PCM continuum of water with SMD's radii (but at least 2 Å for metals), then converged the lowest candidates, followed each saddle downhill to both its ends by relaxations in short steps, and gave the vibrations, by differences of its forces. Its basis is def2-SVP on H to F, and def2-TZVP on heavier atoms without the main groups' f functions, with diffuse functions on N, chalcogens and halogens. Every structure, vibration and energy here is from DFT or beyond. ", "energies": "Final energies are single points by PySCF, in the def2-TZVPD basis with density fitting, in SMD's continuum of water at 25 °C, with SMD18's radii for Br and I and at least 2 Å for each metal. Elements past Kr have def2's scalar-relativistic core potentials, and there is no other relativity, no spin–orbit coupling and no counterpoise correction. The second continuum is C-PCM, with 1.2 times the van der Waals radii (1.32 Å for H, and at least 2.4 Å for metals) and no surface tensions. The values in a vacuum are on the same structures. There most ions with two or more negative charges don't bind their last electrons, which only the basis holds in. CCSD(T) is a composite estimate of its basis limit in a vacuum, with ωB97M-V's solvation energy added: Hartree–Fock in quadruple zeta, MP2's correlation extrapolated from triple and quadruple zeta (both by PySCF), and Psi4's DLPNO-CCSD(T) less its local MP2 in triple zeta, with its normal cut-offs, but for a tight one on pairs and looser ones on triples. The bases are jun-cc-pV(n+d)Z for H, B to F and Al to Cl, cc-pwCVnZ for the d block, and aug-cc-pwCVnZ less its highest diffuse shell for the heavier p block, with core potentials from Cu on. The d block's outer cores and the heavier p block's d shells are correlated, and other cores are frozen. On 14 small reactions of ours, the local approximation was 0.014 eV (0.6% of their mean size) from canonical CCSD(T) on average, and at most 0.04 eV (3%), and bound every complex a little too weakly.", "charges_and_bond_orders": "Charges, Wiberg's bond orders (both in intrinsic atomic orbitals) and frontier levels are ωB97M-V's in SMD. Atoms are numbered by their lines in that point's own structure, and angles are in degrees.", "free_energies": "A free energy adds to each method's energy the zero-point and thermal terms of a rigid rotor and harmonic oscillator, with Grimme's free-rotor entropy for soft modes, at 1 mol/L. Each state is the lowest arrangement that was found for it, with no symmetry number or entropy of conformers, so values are for one bond. Changes of conformer and of hydrogen bonds, the moves of protons away from an intermediate's centre or within the reactants' and products' complexes, and a metal's uptake of water are all taken to be fast.", "barriers_and_rates": "The barrier is the largest rise in free energy along the path, from the separate reactants, their complex, or any intermediate that is reached before that rise's top. B3LYP-D4, with estimated thermal terms, judges which minima off the path are so reached. But where such a minimum seemed deep enough to raise the barrier, and its way in lay within about 30 kJ/mol of that top, ωB97M-V at 25 °C settles it for all methods. Every method's barrier is along the path that is lowest by ωB97M-V, which needn't be its own lowest. Rates are Eyring's, with no tunnelling or recrossing. The continuum is that of pure water at 25 °C at every temperature, which is a rough stand-in for a hot or concentrated bath, and its own entropy is counted in the energy. Bringing molecules together costs a gas's entropy here, so a barrier from the separate reactants probably grows too fast with temperature, by roughly 15 kJ/mol in 100 K, and these rates give no reliable activation energy."}, "known_errors": "These calculations missed their check against measurements, in every method. On 31 measured rates of molecules in water, ωB97M-V's barriers are 13 kJ/mol (17%) off on average, which is over a hundredfold in rate. It orders 49 of 53 clearly different pairs of molecules' rates rightly, but its differences are about as far off as the measured ones are large. Against 19 etch rates of Si, Ge and their compounds, each taken as one site's barrier, it's 27 kJ/mol (30%) off, and orders only 16 of 21 clear pairs rightly, so it doesn't predict selectivities. Its 22 activation energies are 30 kJ/mol (51%) too low on average. No molecule tested an oxidation, fluoride's attack on Si, or any bond of Si or Ge but Si–O, and nothing tested HfO₂, ZrO₂, a low-k film or any III–V compound but AlN. For metals, ωB97M-V's barriers are 15 kJ/mol (29%) too low on average for eight exchanges on dissolved Al and Ga. Against nine etch rates of metals' oxides they are 44 (54%) too low, and order only 8 of 14 clear pairs rightly. Water's own path also runs in such a bath, so a barrier above water's doesn't mean that this etchant slows the step. In our own tests, three new searches in place of the one, with an earlier and less thorough way of following them up, moved 102 barriers by 4 kJ/mol (6%) on average, 13 of them by over 10, and by at most 26. Converging and vibrating the structures again in a triple-zeta basis on every atom moved 21 smaller cases' barriers by 1.2 kJ/mol (1.4%) on average, and by at most 4. The forces leave out the grid's response. Adding it, on a finer grid, moved 34 structures' free energies by 0.3 kJ/mol on average (0.4% of a typical barrier), and by at most 3.", "separate_reactants": {"about": "The zero of every level is the cluster alone at 1 mol/L, and the etchant together with its waters at 1 mol/L, each in the continuum. The cluster's form has NH₂(Zr)(Zr) and O(Zr) in place of the named form's NH(Zr)(Zr) and OH(Zr), since none was found that is clearly lower by ωB97M-V. Its metal has taken up no more water there, so the other levels include any that it then binds.", "cluster": {"centre": "Zr6", "centre's_charge": 1.72, "centre's_neighbours": [{"atoms": "Zr6–N5", "group": "NH₂(Zr), which leaves", "length_ang": 2.279, "bond_order": 0.47, "charge": -0.98, "hydrogen_bonds_accepted": 0}, {"atoms": "Zr6–O7", "group": "OH", "length_ang": 2.017, "bond_order": 0.82, "charge": -0.89, "hydrogen_bonds_accepted": 0, "angle_from_the_leaving_atom": 110}, {"atoms": "Zr6–O8", "group": "O", "length_ang": 1.844, "bond_order": 1.51, "charge": -0.93, "hydrogen_bonds_accepted": 1, "angle_from_the_leaving_atom": 101}, {"atoms": "Zr6–O9", "group": "OH", "length_ang": 2.02, "bond_order": 0.82, "charge": -0.89, "hydrogen_bonds_accepted": 0, "angle_from_the_leaving_atom": 112}], "highest_filled_eV": -10.32, "lowest_empty_eV": 0.493}, "etchant_with_its_waters": {"molecules": "H₃O⁺ + 3 H₂O", "highest_filled_eV": -12.24, "imaginary_modes_counted_as_real_per_cm": ["30i"]}}, "mechanism": "hydrolysis, in which the metal's uptake of water isn't counted as a step of its own", "lowest_path_found": [{"point": "the reactants' complex", "molecules": "Zr₂H₁₆NO₁₀⁺", "free_energy_at_25_C_kJ_per_mol": {"ωB97M-V": -179.5, "PBE0-D3(BJ)": -145.2, "r²SCAN-D4": -164.0, "LC-ωPBE-D3(BJ)": -173.3, "ωB97M-V in C-PCM": -239.5}, "energy_without_thermal_terms_by_ωB97M-V_kJ_per_mol": -248.2, "centre": "Zr6", "centre's_charge": 1.72, "centre's_neighbours": [{"atoms": "Zr6–N5", "group": "NH₂(Zr), which leaves", "length_ang": 2.255, "bond_order": 0.51, "charge": -0.96, "hydrogen_bonds_accepted": 0}, {"atoms": "Zr6–O8", "group": "OH", "length_ang": 1.992, "bond_order": 0.9, "charge": -0.84, "hydrogen_bonds_accepted": 0, "angle_from_the_leaving_atom": 93}, {"atoms": "Zr6–O9", "group": "OH", "length_ang": 2.062, "bond_order": 0.68, "charge": -0.84, "hydrogen_bonds_accepted": 1, "angle_from_the_leaving_atom": 97}, {"atoms": "Zr6–O11", "group": "OH₂", "length_ang": 2.31, "bond_order": 0.31, "charge": -0.73, "hydrogen_bonds_accepted": 0, "angle_from_the_leaving_atom": 83}, {"atoms": "Zr6–O12", "group": "OH₂", "length_ang": 2.322, "bond_order": 0.31, "charge": -0.69, "hydrogen_bonds_accepted": 0, "angle_from_the_leaving_atom": 169}, {"atoms": "Zr6–O13", "group": "OH", "length_ang": 1.998, "bond_order": 0.89, "charge": -0.84, "hydrogen_bonds_accepted": 0, "angle_from_the_leaving_atom": 99}]}, {"point": "saddle 1", "what": "Between the two ends of its descents, Zr6–N5 breaks.", "unstable_mode_per_cm": "83i", "that_mode_mostly_changes": ["N5–Zr6"], "free_energy_at_25_C_kJ_per_mol": {"ωB97M-V": -126.4, "PBE0-D3(BJ)": -98.6, "r²SCAN-D4": -116.9, "LC-ωPBE-D3(BJ)": -118.4, "ωB97M-V in C-PCM": -177.4}, "energy_without_thermal_terms_by_ωB97M-V_kJ_per_mol": -185.5, "centre": "Zr6", "centre's_charge": 1.79, "centre's_neighbours": [{"atoms": "Zr6–N5", "group": "NH₂(Zr), which leaves", "length_ang": 3.515, "bond_order": 0.04, "charge": -0.95, "hydrogen_bonds_accepted": 0}, {"atoms": "Zr6–O7", "group": "OH₂", "length_ang": 2.239, "bond_order": 0.37, "charge": -0.73, "hydrogen_bonds_accepted": 0, "angle_from_the_leaving_atom": 81}, {"atoms": "Zr6–O8", "group": "OH", "length_ang": 1.96, "bond_order": 0.97, "charge": -0.81, "hydrogen_bonds_accepted": 0, "angle_from_the_leaving_atom": 81}, {"atoms": "Zr6–O9", "group": "OH", "length_ang": 2.002, "bond_order": 0.84, "charge": -0.86, "hydrogen_bonds_accepted": 0, "angle_from_the_leaving_atom": 65}, {"atoms": "Zr6–O11", "group": "OH₂", "length_ang": 2.211, "bond_order": 0.4, "charge": -0.73, "hydrogen_bonds_accepted": 0, "angle_from_the_leaving_atom": 76}, {"atoms": "Zr6–O12", "group": "OH", "length_ang": 1.974, "bond_order": 0.93, "charge": -0.83, "hydrogen_bonds_accepted": 0, "angle_from_the_leaving_atom": 172}]}, {"point": "the products' complex", "molecules": "ZrH₁₀NO₅⁺ + ZrH₆O₅", "free_energy_at_25_C_kJ_per_mol": {"ωB97M-V": -227.5, "PBE0-D3(BJ)": -200.7, "r²SCAN-D4": -217.0, "LC-ωPBE-D3(BJ)": -226.2, "ωB97M-V in C-PCM": -286.1}, "energy_without_thermal_terms_by_ωB97M-V_kJ_per_mol": -293.3, "centre": "Zr6", "centre's_charge": 1.79, "centre's_neighbours": [{"atoms": "Zr6–N5", "group": "NH₃(Zr), which leaves", "length_ang": 6.051, "bond_order": 0, "charge": -0.8, "hydrogen_bonds_accepted": 0}, {"atoms": "Zr6–O7", "group": "OH", "length_ang": 1.954, "bond_order": 0.99, "charge": -0.81, "hydrogen_bonds_accepted": 0}, {"atoms": "Zr6–O8", "group": "OH₂", "length_ang": 2.28, "bond_order": 0.33, "charge": -0.74, "hydrogen_bonds_accepted": 0}, {"atoms": "Zr6–O9", "group": "OH", "length_ang": 2.008, "bond_order": 0.84, "charge": -0.88, "hydrogen_bonds_accepted": 0}, {"atoms": "Zr6–O11", "group": "OH", "length_ang": 2.048, "bond_order": 0.7, "charge": -0.84, "hydrogen_bonds_accepted": 1}, {"atoms": "Zr6–O13", "group": "OH", "length_ang": 2.046, "bond_order": 0.7, "charge": -0.85, "hydrogen_bonds_accepted": 1}], "imaginary_modes_counted_as_real_per_cm": ["59i"]}], "barrier": {"at_25_C_kJ_per_mol": {"ωB97M-V": 53.0, "PBE0-D3(BJ)": 46.5, "r²SCAN-D4": 47.1, "LC-ωPBE-D3(BJ)": 54.9, "ωB97M-V in C-PCM": 62.1}, "range_over_the_methods_kJ_per_mol": 15.6, "that_range_as_percent_of_ωB97M-V's_barrier": 29, "by_ωB97M-V_it_runs": "from the reactants' complex to saddle 1", "its_parts_by_ωB97M-V_kJ_per_mol": {"energy_in_a_vacuum": 62.9, "the_continuum": -0.1, "zero_point_energy": -8.5, "thermal_enthalpy": -0.2, "minus_T_times_entropy": -1.0}, "the_same_rise_by_the_structures'_B3LYP-D4_kJ_per_mol": 46.3}, "rates": [{"celsius": 25, "barrier_by_ωB97M-V_kJ_per_mol": 53.0, "log10_of_the_rate_per_second_with_1_mol_per_L_of_etchant": {"ωB97M-V": 3.5, "PBE0-D3(BJ)": 4.6, "r²SCAN-D4": 4.5, "LC-ωPBE-D3(BJ)": 3.2, "ωB97M-V in C-PCM": 1.9}}, {"celsius": 80, "barrier_by_ωB97M-V_kJ_per_mol": 52.9, "log10_of_the_rate_per_second_with_1_mol_per_L_of_etchant": {"ωB97M-V": 5.0, "PBE0-D3(BJ)": 6.0, "r²SCAN-D4": 5.9, "LC-ωPBE-D3(BJ)": 4.8, "ωB97M-V in C-PCM": 3.7}}, {"celsius": 160, "barrier_by_ωB97M-V_kJ_per_mol": 52.9, "log10_of_the_rate_per_second_with_1_mol_per_L_of_etchant": {"ωB97M-V": 6.6, "PBE0-D3(BJ)": 7.4, "r²SCAN-D4": 7.3, "LC-ωPBE-D3(BJ)": 6.4, "ωB97M-V in C-PCM": 5.5}}], "net_reaction": {"about": "That bond's reaction with the neutral reagent, between separate molecules in the continuum with no explicit water, each at 1 mol/L but for water, which is pure. The form of [OH][Zr]([OH])([OH])[NH][Zr]([OH])([OH])[OH] that is used has NH₂(Zr)(Zr) and O(Zr) in place of the named form's NH(Zr)(Zr) and OH(Zr), since none was found that is clearly lower by ωB97M-V. The form of [NH2][Zr]([OH])([OH])[OH] that is used has NH₃(Zr) and O(Zr) in place of the named form's NH₂(Zr) and OH(Zr), since none was found that is clearly lower by ωB97M-V. Against eight measured equilibria, ωB97M-V's net reactions are 28 kJ/mol (109%) too favourable for the four in which HF replaces a borate's OH, and 6 (47%) off on average for the rest.", "smiles": "O + [OH][Zr]([OH])([OH])[NH][Zr]([OH])([OH])[OH] >> [NH2][Zr]([OH])([OH])[OH] + [OH][Zr]([OH])([OH])[OH]", "free_energy_at_25_C_kJ_per_mol": {"ωB97M-V": -75.2, "PBE0-D3(BJ)": -70.0, "r²SCAN-D4": -73.9, "LC-ωPBE-D3(BJ)": -73.9, "CCSD(T)": -74.9, "ωB97M-V in C-PCM": -82.9}, "energy_without_thermal_terms_by_ωB97M-V_kJ_per_mol": -47.3}, "starts_in_the_search": 12087, "series": ["M(OH)₃–NHM(OH)₃, in which what changes is the element M", "Zr(OH)₃–NHZr(OH)₃ with each etchant"], "structures_ang": {"the separate cluster": ["O -0.404 -3.566 0.684", "Zr -0.203 -1.838 -0.260", "O 1.083 -1.861 -1.751", "O -1.962 -1.108 -0.717", "N 0.526 -0.231 1.050", "Zr 0.048 1.862 0.284", "O 1.466 2.462 -1.020", "O -1.546 1.562 -0.593", "O -0.195 3.187 1.789", "H 0.190 -4.330 0.630", "H 1.026 -1.439 -2.622", "H 0.091 -0.322 1.978", "H 1.539 -0.306 1.209", "H 1.348 2.499 -1.980", "H -1.959 -0.107 -0.762", "H -1.048 3.538 2.081"], "the reactants' complex": ["O -0.087 -3.495 0.678", "Zr 0.857 -1.736 0.589", "O 2.447 -2.276 -0.482", "O 1.624 0.020 1.345", "N -0.182 -0.850 -1.207", "Zr -1.005 1.247 -1.297", "O 1.606 -2.447 2.672", "O -2.785 0.622 -1.938", "O -1.488 1.403 0.701", "O -1.016 -0.956 1.691", "O 1.072 1.810 -0.459", "O -1.500 3.512 -1.169", "O -0.227 1.828 -3.044", "H -0.631 -3.938 1.343", "H 3.208 -1.771 -0.800", "H 1.487 0.361 2.239", "H 0.468 -0.949 -1.995", "H 2.366 -2.009 3.088", "H -3.533 0.225 -1.471", "H -1.190 2.098 1.305", "H -1.818 -1.496 1.625", "H 1.696 -3.396 2.853", "H -0.966 -1.472 -1.433", "H 1.804 1.861 -1.093", "H 1.370 1.188 0.282", "H -1.593 3.963 -0.315", "H -1.089 4.145 -1.779", "H -1.268 -0.021 1.397", "H 0.374 2.530 -3.325"], "saddle 1": ["O 0.404 -2.561 -2.326", "Zr -0.086 -1.490 -0.700", "O 1.802 -0.863 -0.113", "O 0.504 -3.498 0.484", "N -0.667 0.262 -1.622", "Zr 0.279 2.757 0.666", "O -0.009 1.049 2.085", "O 0.697 3.701 -1.000", "O -1.693 2.574 0.371", "O -1.046 -1.045 1.075", "O 2.123 1.571 0.381", "O 0.599 4.076 2.100", "O -2.079 -2.692 -0.963", "H 0.060 -3.668 1.330", "H 2.412 -1.466 0.337", "H 0.476 -4.338 -0.002", "H -0.476 0.517 -2.592", "H 0.768 0.760 2.589", "H 1.139 3.695 -1.858", "H -2.288 2.123 0.986", "H -0.464 0.195 1.731", "H -1.813 -1.438 1.512", "H -1.272 0.975 -1.210", "H 2.758 1.927 -0.261", "H 2.033 0.545 0.193", "H 1.005 4.949 2.000", "H 0.044 -3.336 -2.776", "H -2.882 -2.333 -0.551", "H -2.330 -2.946 -1.866"], "the products' complex": ["O 0.816 -0.642 1.429", "Zr 1.607 -1.294 -0.581", "O 2.464 -1.604 -2.303", "O 0.857 0.774 -1.102", "N 3.429 0.114 0.042", "Zr -2.489 1.319 0.414", "O -2.542 3.260 0.635", "O -2.396 -0.943 0.150", "O -4.422 0.901 0.763", "O -0.303 -1.940 -0.982", "O -1.153 0.947 1.921", "O 2.432 -2.793 0.444", "O -1.672 1.258 -1.460", "H 0.046 -0.004 1.622", "H 2.904 -1.537 -3.156", "H -0.118 0.968 -1.296", "H 4.305 -0.414 0.085", "H -2.572 4.204 0.817", "H -2.674 -1.521 0.876", "H -5.024 1.574 1.111", "H -0.547 -2.204 -1.882", "H -1.572 -1.363 -0.278", "H 3.591 0.889 -0.608", "H 2.370 -3.019 1.382", "H -0.883 1.677 2.498", "H 3.295 0.533 0.966", "H 0.885 -1.250 2.179", "H -2.026 0.662 -2.138", "H 1.392 1.447 -1.548"]}, "run_times": ["search by a learned potential (OrbMol-v2) plus a model of solvation (29 atoms): 1,044 s on 32 vCPUs (AMD EPYC).", "convergence of saddles, with the descents to their ends, by B3LYP-D4 in C-PCM water, in PySCF, 2 runs (29 atoms): 844 to 1,102 s each on 16 vCPUs (AMD EPYC, Intel Xeon).", "relaxation of the lowest candidates by B3LYP-D4 in C-PCM water, in PySCF, 4 runs (29 atoms): 452 to 1,116 s each on 16 vCPUs (AMD EPYC, Intel Xeon).", "search by a learned potential (OrbMol-v2) plus a model of solvation, 9 runs (10 to 29 atoms): 28 to 1,226 s each on 16 vCPUs (AMD EPYC, Intel Xeon).", "vibrations by B3LYP-D4 in C-PCM water, in PySCF, 4 runs (29 atoms): 856 to 1,417 s each on 32 vCPUs (AMD EPYC).", "def2-TZVPD single points in PySCF, in four functionals in SMD water, and in ωB97M-V also in C-PCM and a vacuum, 5 runs (29 atoms): 821 to 1,223 s each on 8 vCPUs (AMD EPYC).", "relaxation of the lowest candidates by B3LYP-D4 in C-PCM water, in PySCF, 2 runs (16 atoms): 398 to 1,975 s each on 8 vCPUs (AMD EPYC).", "vibrations by B3LYP-D4 in C-PCM water, in PySCF, 2 runs (16 atoms): 328 to 450 s each on 16 vCPUs (AMD EPYC, Intel Xeon).", "def2-TZVPD single points in PySCF, in four functionals in SMD water, and in ωB97M-V also in C-PCM and a vacuum, 6 runs (3 to 16 atoms): 18 to 587 s each on 4 vCPUs (AMD EPYC).", "relaxation of the lowest candidates by B3LYP-D4 in C-PCM water, in PySCF, 4 runs (3 to 13 atoms): 17 to 136 s each on 4 vCPUs (AMD EPYC).", "vibrations by B3LYP-D4 in C-PCM water, in PySCF, 4 runs (3 to 13 atoms): 7 to 149 s each on 4 vCPUs (AMD EPYC, Intel Xeon).", "search by a learned potential (OrbMol-v2) plus a model of solvation, 3 runs (3 to 10 atoms): 10 to 228 s each on 4 vCPUs (AMD EPYC)."]}